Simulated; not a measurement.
{"formula": "Zr5Ga2Al", "space_group": "I4/mcm", "property": "a calculation that gave no result", "of": {"calculation": "magnetocrystalline anisotropy", "settings": {"functional": "r2SCAN", "self-consistent": false}}, "method": {"name": "magnetocrystalline anisotropy, for the crystal as relaxed in r²SCAN", "program": "dft"}, "notes": ["The remaining notes are on the crystal's structure and ground state.", "r²SCAN can give a metal moments that are too large, or that the real one lacks, and can choose the wrong order."], "structure": {"cell": {"a": 7.235, "c": 12.665}, "sites": [["Zr", "4c", 0, 0, 0], ["Zr", "16l", 0.168, 0.668, 0.1499], ["Ga", "8h", 0.3718, 0.8718, 0], ["Al", "4a", 0, 0, 0.25]], "relaxed_in": "r²SCAN", "starting_structure": "a calculated one from the Alexandria database"}, "ground_state": {"method": "r²SCAN", "program": "dft", "energy_above_hull_meV_per_atom": 53, "magnetic_order": "ferromagnetic"}, "notes_on_the_results": {"notes": ["The anisotropy is not settled, since the spins' response to spin–orbit coupling could not be solved."]}, "run_times": {"this_calculation": ["r²SCAN single point with force-theorem magnetic anisotropy, stopped by an error (16 atoms, 5×5×5 k-mesh, spin-polarised): 46 s on 16 vCPUs (AMD EPYC)."]}}